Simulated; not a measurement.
{"formula": "Sr3Rh4As4", "space_group": "Pmmm", "property": "optical response and colour of a metal", "method": {"name": "r²SCAN", "program": "dft", "known_error": "In our tests on 21 metals, its reflectance near 633 nm missed the measured one by 4 percentage points in the median, but by 19 to 28 in copper, TiN and AuAl₂, and in an earlier test by 38 in VN."}, "notes": ["The spectrum is that of independent particles, without local fields or spin–orbit coupling. The free electrons' damping isn't calculated, but taken as 0.1 eV. The transitions between bands are smeared by 0.1 eV, and their lifetimes, which would smooth peaks and dips, are left out.", "A reflectance is a flat surface's at normal incidence, and the colour is that of its mirror reflection in daylight. They and ε are means over polarisations. The film is free-standing and has that mean ε, and the sunlight is AM1.5G. The sphere is far smaller than the wavelength, and a value for a range is a mean over photon energy.", "The lowest plasmon is taken as the first energy at which ε₁ rises through zero with an ε₂ under 2, or under 5 if that zero is sharp. The strongest peak of energy loss can lie far higher. Over 8 eV ε₁ often grazes zero, so the plasmon can be many eV wide, and another zero could have counted. Its energy hasn't been tested against measurement."], "structure": {"cell": {"a": 4.188, "b": 4.305, "c": 12.649}, "sites": [["Sr", "1a", 0, 0, 0], ["Sr", "2s", 0.5, 0, 0.2994], ["Rh", "1c", 0, 0, 0.5], ["Rh", "1h", 0.5, 0.5, 0.5], ["Rh", "2r", 0, 0.5, 0.1925], ["As", "2r", 0, 0.5, 0.3853], ["As", "2t", 0.5, 0.5, 0.1047]], "relaxed_in": "r²SCAN", "starting_structure": "a calculated one from the Open Quantum Materials Database"}, "values": {"unscreened_plasma_energy_of_free_electrons_eV": 3.16, "least_unscreened_plasma_energy_over_polarisations_eV": 2.33, "polarisation_of_plasmon_and_onset": "along a", "lowest_plasmon_eV": 14.32, "interband_onset_eV": null, "reflectance_percent": {"450 nm": 45, "550 nm": 52, "633 nm": 51, "650 nm": 51}, "permittivity_at_633_nm": {"ε1": -0.73, "ε2": 15}, "interband_ε2": {"0.5 eV": 52, "0.75 eV": 34, "1 eV": 28, "1.25 eV": 21, "1.5 eV": 19, "2 eV": 15, "3 eV": 7.8, "5 eV": 5.7}, "plasmonic_quality_−ε1/ε2_at_633_nm": 0.05, "colour_CIELAB": {"L*": 77, "a*": -2, "b*": 6, "C*": 6}, "sunlight_absorbed_by_an_opaque_piece_percent": 46, "daylight_through_a_10_nm_film_percent": 33, "width_of_hyperbolic_range_eV": 0.0, "absorption_of_a_small_sphere_in_water_um2_per_um3": {"400 to 700 nm": 22, "700 to 1350 nm": 6.5}, "mean_interband_ε2_from_800_to_2500_nm": 29}, "ground_state": {"method": "r²SCAN", "program": "dft", "energy_above_hull_meV_per_atom": 56, "magnetic_order": "none"}, "notes_on_the_results": {"notes": ["The free electrons' plasma energy is 3.16 eV (4.2 along a, 2.6 along b and 2.3 along c). The plasmon is given for light polarised along a, where the crystal conducts best. That polarisation's ε₁ first rises through zero at 4.21 eV, but with an ε₂ of 3.6 that is too damped to count as a plasmon. With such a loss a zero counts only if its width is under a fifth of its energy, and this one's width is 1.22 eV. The lowest zero that is sharp, or has little loss, is the plasmon at 14.32 eV.", "For light polarised along a, the ε₂ of the transitions between bands is already over 1 at 0.3 eV, the lowest energy that is looked at, so no onset is given. A clear window, in which it stays under 1 just above the plasmon, is looked for only where the plasmon lies under 5 eV.", "At 633 nm, by axis, ε is −7.6 + 15i along a, 5.4 + 11i along b and 0.01 + 20i along c. Depending on the polarisation, it reflects 61% along a, 38% along b and 54% along c, a contrast of 23 points.", "Between 0.5 and 5 eV, a small sphere of it in water absorbs with its most prominent peak at 4.04 eV, where its cross-section for each volume is 57 μm² per μm³ and ε is −0.74 + 4.5i for the polarisation that absorbs most. The sphere's plasmon needs ε₁ near −3.5 and a small ε₂.", "From 0.3 eV, the lowest energy that is looked at, to 4.20 eV, ε₁ is negative for one polarisation and positive for another, and that is the widest of several such stretches. But to count as hyperbolic it has to be larger in size than ε₂ in both, and no such range is 0.05 eV wide. Within that stretch it comes nearest at 1.90 eV, where ε is −7.8 + 15i along a, 5.4 + 11i along b and 0.74 + 20i along c."]}, "run_times": {"this_property": ["r²SCAN single point with independent-particle optics (11 atoms, 270 k-points, 135-point k-mesh for the optics, 182 bands, k·p interpolation between the k-points): 2.2 min on 4 vCPUs (AMD EPYC)."]}}